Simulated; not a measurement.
{"formula": "Y2ScCrS6", "space_group": "P2_1/c", "property": "refractive index and optical absorption", "method": {"name": "r²SCAN by independent particles, moved to HSE06's gap, without excitons, local fields, phonons or spin–orbit coupling", "program": "dft", "known_error": "We have no test on magnets, and in our tests on 54 other crystals with direct gaps over 1.2 eV, it missed the refractive index measured below the gap by 3% on average."}, "notes": ["In a magnet one shift for all transitions is crude, and those within an ion's own shell, which colour many such crystals, are missing.", "HSE06 can open a false gap in a magnetic chalcogenide, pnictide or intermetallic compound of V, Cr, Fe, Co or Ni that is really a metal, or make a real gap far too wide: in one of our tests three times the measured one.", "The onsets share the error of HSE06's gap. In our tests on 44 magnetic insulators of 3d metals, HSE06 missed the measured gap, mostly an edge of absorption, by 0.7 eV on average, and was usually too wide.", "The remaining notes are on the crystal's structure and ground state.", "r²SCAN can choose the wrong magnetic order, or give one to a crystal that really has none."], "caution": "The crystal's structure or ground state is in some doubt; see the notes after the results.", "values": {"refractive_index_at_long_wavelengths": 2.75, "electronic_permittivity": 7.56, "refractive_index_at_589_nm": 3.11, "refractive_index_at_589_nm_by_polarisation": {"at 27° from a": 2.98, "along b": 3.15, "at 60° from c": 3.21}, "birefringence_at_long_wavelengths": 0.086, "birefringence_at_589_nm": 0.222, "abbe_number": null, "onset_of_direct_absorption_at_1_per_μm_eV": 2.2, "onset_above_band_gap_eV": 0.07, "onset_of_direct_absorption_at_10_per_μm_eV": 2.61, "direct_absorption_at_589_nm_per_μm": 0, "efficiency_of_an_ideal_solar_cell_0.5_μm_thick_by_direct_absorption_percent": 18.1}, "structure": {"cell": {"a": 6.299, "b": 6.89, "c": 11.112, "beta": 123.37}, "sites": [["Y", "4e", 0.2931, 0.1009, 0.7538], ["Sc", "2a", 0, 0, 0], ["Cr", "2d", 0.5, 0, 0.5], ["S", "4e", 0.1251, 0.0384, 0.2591], ["S", "4e", 0.2491, 0.6801, 0.0642], ["S", "4e", 0.3929, 0.1928, 0.0634]], "relaxed_in": "r²SCAN", "starting_structure": "a calculated one from the Alexandria database"}, "ground_state": {"method": "r²SCAN", "program": "dft", "energy_above_hull_meV_per_atom": 18, "magnetic_order": "antiferromagnetic"}, "notes_on_the_results": {"notes": ["Every transition is moved up by 0.64 eV, which makes the least direct gap 2.13 eV, as in HSE06. That is also its band gap.", "The transition across r²SCAN's least direct gap is weak: its Kane energy 2|p|²/m is 0.31 eV, as a mean over polarisations. The first transition at that point whose mean Kane energy is 1 eV or more lies 0.42 eV higher.", "Some polarisation reaches 1 per μm at 2.15 eV, and at 2.46 eV all of them do, a spread of 0.30 eV. The first polarisation lies at 60° from c and the last at 25° from a, 88° apart.", "Up to 9 eV, the mean ε₂, smoothed, has a peak of 9.1 at 5.5 eV.", "The mean index rises by 0.3809 from 656 to 486 nm, for an Abbe number of 5.6, which doesn't count, since the crystal absorbs at or near those wavelengths.", "Sunlight (AM1.5G) offers 11.8 mA/cm² above the band gap of 2.13 eV, of which a film 500 nm thick on a mirror, with no reflection at its front, absorbs 10.7. With only the radiative loss of a perfect absorber with that gap, a film's efficiency would be 18.1%.", "The remaining notes are on the crystal's structure and ground state.", "Without a U, the gap in r²SCAN of a compound with moments on an open d shell can be several times too narrow."]}, "run_times": {"this_property": ["HSE06 single point with band energies (40 atoms, 12 k-points, bands at 8 k-points, spin-polarised): 4.4 min on 32 vCPUs (AMD EPYC).", "r²SCAN single point with independent-particle optics, 2 runs (40 atoms, 48 k-points, spin-polarised): 2.8 min (1 k-point for the optics, 136 empty bands) and 83 min (234 empty bands) on 16 vCPUs (AMD EPYC).", "Together these used 25 vCPU-hours."]}}